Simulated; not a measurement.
{"formula": "W2TeSe3", "space_group": "P-6m2", "property": "band gap", "method": {"name": "HSE06, without phonons or spin–orbit coupling, but for the values that name the coupling", "program": "dft", "known_error": "In our tests on 150 semiconductors to which it gave 1 to 4 eV, HSE06 missed the measured gap by 0.3 eV on average, and was up to about 1 eV too narrow in ionic ones."}, "notes": ["The change that spin–orbit coupling makes to the gap is from HSE06 made self-consistent with it.", "In our tests on 16 gaps under 4 eV, HSE06 with the coupling was 0.2 eV narrower than measured on average, and it can be 1 eV narrower in an ionic crystal."], "values": {"band_gap_eV": 1.18, "gap_type": "direct", "valence_top_at": "K", "conduction_bottom_at": "K", "least_direct_gap_eV": 1.18, "band_gap_with_spin_orbit_eV": 0.88, "least_direct_gap_with_spin_orbit_eV": 0.88}, "structure": {"cell": {"a": 3.355, "c": 26.867}, "sites": [["W", "1a", 0, 0, 0], ["W", "1b", 0, 0, 0.5], ["W", "2h", "1/3", "2/3", 0.2429], ["Te", "2h", "1/3", "2/3", 0.4302], ["Se", "2g", 0, 0, 0.1816], ["Se", "2g", 0, 0, 0.3042], ["Se", "2h", "1/3", "2/3", 0.0613]], "relaxed_in": "r²SCAN+rVV10", "starting_structure": "a calculated one from the Alexandria database"}, "ground_state": {"method": "r²SCAN+rVV10", "program": "dft", "energy_above_hull_meV_per_atom": 33, "band_gap_eV": 0.88, "band_gap_with_spin_orbit_eV": 0.64, "magnetic_order": "none"}, "run_times": {"this_property": ["HSE06 single point with band energies, 2 runs (12 atoms): 12 s (25 k-points, bands at 1 k-point) and 51 s (64 k-points, bands at 5 k-points) on 16 vCPUs.", "HSE06 single point (12 atoms, 64 k-points): 25 s on 16 vCPUs (AMD EPYC).", "HSE06+SOC single point with band energies (12 atoms, 25 k-points, bands at 1 k-point): 72 s on 32 vCPUs (AMD EPYC).", "Together these used 62 vCPU-minutes."]}}